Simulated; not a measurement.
{"formula": "SmIrSi3", "space_group": "I4mm", "property": "Seebeck coefficient against doping and temperature", "of": {"carriers": "holes"}, "method": {"name": "Boltzmann equation at a constant relaxation time, on r²SCAN's bands with spin–orbit coupling", "program": "VASP 6.6.1 and BoltzTraP2 26.3.1", "known_error": "In our tests on six undoped semimetals at 300 K, it had the wrong sign in four, and missed the measured coefficients by 9 to 177 μV/K. In later tests with our DFT code on ScAs and WSi₂, whose bands overlap by over 1 eV, it had the right signs, and missed their small coefficients by up to 7 μV/K. Our only test on a doped crystal whose bands overlap by over 0.1 eV in r²SCAN was Cu₃SbSe₄, which is really a semiconductor, and there it missed measured coefficients by up to 340 μV/K."}, "notes": ["The bands are VASP's, with its own PAW files, since our DFT code can't give spin–orbit coupling with the PAW files that we made to hold 4f in the core. So their gap without the coupling can differ from the ground state's.", "Each mass is that of one parabolic band with as many holes and the same conductivity or Seebeck coefficient. Those are of the holes alone, and count the undoped crystal's own among them.", "The values without an axis are for grains of all orientations side by side.", "While one sign of carrier conducts, the coefficient depends on how the relaxation time changes with energy, and not on its length. The second set of values has scattering in proportion to the density of states, which in doped crystals missed measurements by more, nearly always falling short, and sometimes had the wrong sign. Among undoped semimetals it had the measured sign in CoSi, NbP, NbAs, TaAs and ScAs, but on r²SCAN's bands not in Fe₂VAl.", "Doping only moves the Fermi level in the static crystal's bands, which is crude at 10²¹ per cm³. Phonon drag and polarons are left out, and whether the crystal can be so doped or so heated isn't calculated.", "The remaining notes are on the crystal's structure and ground state.", "Sm is calculated as trivalent, with its 4f electrons held in the core, so their moment and levels are left out. Its PAW file is pslibrary's, regenerated with an added f projector that was set by agreement with VASP.", "The ground state's values with spin–orbit coupling are our DFT code's without it, plus the changes that VASP finds in r²SCAN, since our DFT code can't add it with our PAW files that hold 4f electrons in the core."], "caution": "Some of these results are doubtful; see the notes after them.", "structure": {"cell": {"a": 4.214, "c": 9.797}, "sites": [["Sm", "2a", 0, 0, 0], ["Ir", "2a", 0, 0, 0.3444], ["Si", "2a", 0, 0, 0.5836], ["Si", "4b", 0, 0.5, 0.2343]], "relaxed_in": "r²SCAN", "starting_structure": "a calculated one from the Materials Project"}, "values": {"net_doping_per_cm3": [1e+18, 1e+19, 1e+20, 1e+21], "seebeck_coefficient_microvolt_per_K": {"300 K": [2, 2, 2, 4], "600 K": [4, 4, 4, 6], "900 K": [5, 5, 6, 7]}, "seebeck_coefficient_with_scattering_by_density_of_states_microvolt_per_K": {"300 K": [5, 5, 5, 5], "600 K": [12, 12, 12, 10], "900 K": [16, 16, 16, 14]}, "seebeck_coefficient_by_axis_microvolt_per_K": {"a": {"300 K": [1, 1, 2, 4], "600 K": [2, 2, 2, 5], "900 K": [2, 2, 2, 4]}, "c": {"300 K": [3, 3, 3, 4], "600 K": [8, 8, 8, 8], "900 K": [12, 12, 12, 12]}}, "conductivity_over_relaxation_time_1e18_per_ohm_m_s": {"300 K": [330, 330, 330, 340], "600 K": [330, 330, 330, 340], "900 K": [330, 330, 330, 340]}, "conductivity_over_relaxation_time_by_axis_1e18_per_ohm_m_s": {"a": {"300 K": [330, 330, 330, 340], "600 K": [340, 340, 340, 340], "900 K": [340, 340, 340, 350]}, "c": {"300 K": [310, 310, 310, 320], "600 K": [310, 310, 320, 330], "900 K": [320, 320, 320, 330]}}, "undoped_seebeck_coefficient_microvolt_per_K": {"300 K": 2, "600 K": 4, "900 K": 5}, "undoped_seebeck_coefficient_with_scattering_by_density_of_states_microvolt_per_K": {"300 K": 5, "600 K": 12, "900 K": 16}, "undoped_seebeck_coefficient_by_axis_microvolt_per_K": {"a": {"300 K": 1, "600 K": 2, "900 K": 2}, "c": {"300 K": 3, "600 K": 8, "900 K": 12}}, "undoped_conductivity_over_relaxation_time_1e18_per_ohm_m_s": {"300 K": 330, "600 K": 330, "900 K": 330}, "undoped_conductivity_over_relaxation_time_by_axis_1e18_per_ohm_m_s": {"a": {"300 K": 330, "600 K": 340, "900 K": 340}, "c": {"300 K": 310, "600 K": 310, "900 K": 320}}, "undoped_carriers_of_each_sign_per_cm3": {"300 K": 3.3e+21, "600 K": 3.4e+21, "900 K": 3.4e+21}, "fermi_level_below_the_valence_band_top_eV": {"300 K": [0.62, 0.62, 0.63, 0.69], "600 K": [0.62, 0.62, 0.63, 0.69], "900 K": [0.63, 0.63, 0.63, 0.69]}, "conductivity_mass_in_electron_masses": {"300 K": [0.71, 0.71, 0.7, 0.68], "600 K": [0.69, 0.69, 0.69, 0.67], "900 K": [0.68, 0.68, 0.68, 0.67]}, "seebeck_mass_in_electron_masses": {"300 K": [1.3, 1.3, 1.3, 1.5], "600 K": [1.3, 1.3, 1.3, 1.3], "900 K": [1.2, 1.2, 1.2, 1.2]}, "highest_power_factor_over_relaxation_time_1e10_W_per_m_K2_s": {"300 K": 0.54, "600 K": 1.1, "900 K": 1.6}, "doping_at_that_power_factor_per_cm3": {"300 K": 1e+21, "600 K": 1e+21, "900 K": 1e+21}, "seebeck_coefficient_at_that_power_factor_microvolt_per_K": {"300 K": 4, "600 K": 6, "900 K": 7}, "overlap_of_these_bands_eV": 1.93}, "ground_state": {"method": "r²SCAN", "program": "our DFT code", "energy_above_hull_meV_per_atom": 0, "magnetic_order_without_4f_moments": "none"}, "notes_on_the_results": {"notes": ["The undoped crystal's own electrons and holes change the coefficient by 10 μV/K or more up to 10²¹ per cm³ at 300 K, up to 10²¹ at 600 K and up to 10²¹ at 900 K, and the second set's often at heavier doping and lower temperature too. Those values hang on the overlap, and on giving electrons and holes the same relaxation time. In our DFT code and without spin–orbit coupling, HSE06 gives these bands no gap.", "The bands have an overlap of 1.93 eV, against an overlap of 1.85 eV without spin–orbit coupling. A narrow gap or an overlap can change much with the method, and these results with it. The 4f electrons of Sm are held in the core. That leaves out their moments, which would scatter the carriers, and their levels, which may lie in the gap and trap them.", "Within 0.3 eV of their top, the valence bands have maxima at a point near k = (0.25, 0, 1) (4 valleys, in one spin–orbit branch), at a point near k = (0.06, 0, 1) (one valley, in one spin–orbit branch, 0.03 eV lower), at a point near k = (0, 0, 0.77) (2 valleys, in one spin–orbit branch, 0.06 eV lower), at a point near k = (0.26, 0, 0.99) (4 valleys, in one spin–orbit branch, 0.11 eV lower) and further off at other points. Here k is in the reciprocal axes of the conventional cell. Valleys with a barrier of under 15 meV between them count as one. Where the coupling parts the spins, a valley that is named for a point may lie beside it.", "BoltzTraP2 interpolated the bands from 819 k-points that symmetry leaves distinct, and misses further points in and around the overlap by about 4 meV.", "If the real crystal has a gap, even HSE06 may leave it too narrow or closed, since the structure was relaxed without one, which can move the bonds that set it.", "The undoped values hang on the overlap, and the coefficient above all on the assumption that electrons and holes have the same relaxation time.", "The highest power factor is sought among the dopings of 10¹⁷ to 10²¹ per cm³ that give the coefficient the carriers' own sign, and leave the Fermi level within 0.5 eV of the overlap. At 300, 600 and 900 K it is still rising at one of those limits. At 300, 600 and 900 K its coefficient is under 100 μV/K in size, so the carriers' own conduction of heat would leave a poor thermoelectric."]}, "run_times": {"this_property": ["VASP, r²SCAN single point, 2 runs (5 atoms): 29 s (75 k-points, light settings) and 56 s (512 k-points) on 4 vCPUs (AMD EPYC).", "VASP, r²SCAN single point with band energies (5 atoms, 512 k-points, bands at 128 k-points): 2.0 min on 4 vCPUs (AMD EPYC).", "VASP, r²SCAN+SOC single point with band energies, 4 runs (5 atoms, 600 k-points): from 12 min (bands at 60 k-points) to 21 min (bands at 273 k-points) on 16 vCPUs (AMD EPYC), summing to 64 min.", "BoltzTraP2, band interpolation and Boltzmann transport (5 atoms, 14 bands, 819 irreducible k-points): 48 s on 4 vCPUs (AMD EPYC).", "BoltzTraP2, band interpolation and search for valleys (5 atoms, 14 bands, 819 irreducible k-points): 39 s on 4 vCPUs (AMD EPYC).", "Together these used 17 vCPU-hours."]}}